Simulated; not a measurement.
{"formula": "In4As3P", "space_group": "P-43m", "property": "point defect", "of": {"defect": "interstitial P"}, "method": {"name": "r²SCAN+rVV10 supercell at one k-point, searched from several starting structures in PBEsol, corrected for its size, and set against HSE06's band edges, with the energies of the states that are stable or nearly so from a larger supercell of 96 atoms", "program": "VASP 6.6.1, with our DFT code for the band edges and the permittivity, and pydefect 0.10.1 for the correction", "known_error": "This sort of defect wasn't checked systematically, but donors' levels deeper than 0.1 eV were 0.4 eV from measured ones on average, and anion vacancies' 0.6 eV; formation energies were 0.5 eV off for Schottky and Frenkel pairs, nearly all in halides, and a like calculation of neutral oxygen vacancies was 0.8 eV off; those tests had no larger supercell."}, "notes": ["Charges from +3 to −3 were calculated, in a supercell of 48 atoms whose images lie 10.4 Å apart. There, at one mean-value k-point, away from Γ, VASP relaxed 39 defect structures with PBEsol, and then, with r²SCAN+rVV10, the best at each charge that the defect held. A relaxation stops, often at its first step in the second functional, once it is predicted to gain under 4 meV more in the first or 8 meV in the second, and that gain is counted. One that runs out of steps may have up to 50 meV left. The size correction (after Kumagai and Oba) uses a static permittivity of 13.9, from our DFT code's perturbation theory with r²SCAN. That functional gives this crystal a direct gap of only 0.37 eV, so the permittivity is a rough one, from a coarse k-mesh that avoids the points of high symmetry.", "Each charge's spin was chosen at a k-point that splits degenerate levels, and in PBEsol unless another came close there, so a higher one may be the true one. Only its likeliest places were calculated, so a lower one may have been missed. Only the nearest neighbours are listed, so longer bonds may be left out."], "caution": "Some of these results are doubtful; see the notes after them.", "structure": {"cell": {"a": 6.032}, "sites": [["In", "4e", 0.246, 0.246, 0.246], ["As", "3c", 0, 0.5, 0.5], ["P", "1a", 0, 0, 0]], "relaxed_in": "r²SCAN+rVV10", "starting_structure": "an ordered model of a disordered alloy, made by putting other elements into a structure from the Materials Project or the Crystallography Open Database and relaxing it with the learned potential PET-OMat"}, "values": {"host_band_gap_eV": 0.65, "stable_charges": [1, 0], "transition_levels": [{"charges": "+1/0", "above_valence_band_eV": 0.6, "below_conduction_band_eV": 0.05}], "formation_energy_with_fermi_level_at_valence_band_top_eV": {"+3": 2.5, "+2": 2.35, "+1": 2.19, "0": 2.79, "-1": 3.68}, "formation_energy_with_fermi_level_in_mid_gap_eV": 2.51, "growth_for_these_energies": {"favours_the_defect": "most", "chemical_potentials_from_elements_at_0_K_eV": {"P": 0.0}, "in_equilibrium_with": ["elemental P"]}, "opposite_growth": {"chemical_potentials_from_elements_at_0_K_eV": {"P": -0.7}, "in_equilibrium_with": ["elemental In", "solid InP from the Materials Project"], "adds_to_formation_energy_eV": 0.71}, "unpaired_electrons": {"+1": 0, "0": 1}}, "ground_state": {"method": "r²SCAN+rVV10", "program": "our DFT code", "energy_above_hull_meV_per_atom": 3, "magnetic_order": "none"}, "notes_on_the_results": {"notes": ["Aligned by the mean electrostatic potential, HSE06's valence-band top lies 0.16 eV below r²SCAN+rVV10's, and its conduction-band bottom 0.14 eV above r²SCAN+rVV10's, whose gap is 0.35 eV with the supercell's settings. Unless it is said below, a deep level stays put while those edges move, so its depth changes by that edge's shift.", "With r²SCAN+rVV10, VASP also relaxed the states that are stable or nearly so in a larger supercell, of 96 atoms whose images lie 14.8 Å apart, and corrected them likewise. That changed their energies by +0.07 eV at +2, +0.02 eV at +1, +0.12 eV at 0 and +0.06 eV at −1. The results include those changes, while the structures and any other state's energy are the first cell's. Counting from the valence-band top, the first cell alone gave (+1/0) at 0.50 eV. A still larger cell might move (+1/0) by up to as much again, either way.", "No negative state was found to be stable in the gap (though the crossing (0/−1) lies only 0.24 eV inside the conduction band).", "At a charge of 0, with one unpaired electron and 71% of the atoms' spin on two P, it has 1 P at 2.16 Å and 1 In at 2.50 Å, and one P atom has moved 1.2 Å away from it. At a charge of +1, it has 2 As at 2.33 to 2.36 Å and 1 In at 2.45 Å, and one In atom has moved 0.9 Å away from it.", "At a charge of −1 it or the atoms near it can rearrange, but the best such structure that was found misses being stable by 0.24 eV where it comes nearest: it has 1 P at 2.18 Å and 2 In at 2.46 to 2.49 Å, and one P atom has moved 1.2 Å away from it.", "These energies put the crystal 3 meV per atom above its competing phases of other formulas, which is within the functional's error, so it is taken as level with them, which narrows the chemical potentials' range or fixes them.", "With the Fermi level at the valence-band top, the formation energy is 6.76 eV at a charge of −2 and 8.65 eV at −3. By these runs those charges are never stable, and in a larger cell the defect may not keep them.", "Another form of this crystal is 1 meV per atom lower, so this one may be unstable to a distortion that this supercell can't hold.", "The remaining notes are on the crystal's structure and ground state.", "In r²SCAN+rVV10, a gap as narrow as this crystal's is often half the real one, or less."]}, "run_times": {"this_property": ["Our DFT code, r²SCAN single point, 2 runs (8 atoms): 6 s (54 k-points) and 9 s (256 k-points) on 4 vCPUs (AMD EPYC).", "Our DFT code, r²SCAN single point with band energies, 4 runs (8 atoms, 5×5×5 k-mesh): from 6 s (bands at 2 k-points) to 11 s (bands at 4 k-points) on 4 vCPUs (AMD EPYC), summing to 37 s.", "Our DFT code, HSE06 single point with band energies (8 atoms, 5×5×5 k-mesh, bands at 2 k-points): 53 s on 16 vCPUs (AMD EPYC).", "Our DFT code, r²SCAN DFPT permittivity and Born charges with their ground state (8 atoms, 54 k-points): 2.2 min on 4 vCPUs (AMD EPYC).", "Our DFT code, r²SCAN DFPT Γ-point phonons with their ground state (8 atoms, 54 k-points): 11 min on 4 vCPUs (AMD EPYC).", "pydefect, finite-size charge corrections, 47 runs: 1 to 3 s each on 4 vCPUs, summing to 96 s.", "Its runs, timed or not, include those on the perfect crystal, and any on an element, but not those behind its hull of competing phases."]}}